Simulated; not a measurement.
{"formula": "AgCu2PS4", "space_group": "Pmn2_1", "property": "barrier to an ion's migration", "of": {"ion": "Ag", "charge": 1, "mechanism": "vacancy", "path": "the easiest"}, "method": {"name": "r²SCAN in a supercell, on paths from nudged elastic bands in the learned potential PET-OMat", "program": "The DFT code, with UPET 0.3.1 and ASE 3.30 for the paths"}, "notes": ["The barrier is the least energy, above the lowest form of one isolated vacancy, at which the hops that were found join into an endless path. The energy to make the vacancy, its binding to other defects, and zero-point motion are left out.", "The potential's own values and the size corrections come from structures that the learned potential PET-OMat relaxed and DFT didn't. The potential was trained on PBE, and has no notion of charge.", "Each energy has its own size correction, for the strain between the defect and its periodic copies, which the potential finds in a cell of 256 atoms.", "Within one search, any second potential only recalculates the energies, with no atom moved, and its figures aren't given here.", "The search follows a limited number of forms and hops, and can miss a lower path.", "Fixed settings of the search for hops, unless a run says otherwise: BFGS relaxes the defect's forms to 0.015 eV/Å or for 150 steps, whichever comes first. A band starts with 5 to 9 images between its ends, and has springs of 1 eV/Å² and the improved tangent. FIRE moves it to 0.3 eV/Å or for 25 steps, and then, with its top image climbing and looser limits for the others, to 0.04 eV/Å or for 80 steps. A band that passes a resting place is split there. A top image that hasn't settled is then moved on its own, by BFGS. A hop is given up if its ends relax to other places, if over 0.12 eV/Å is left on its top image, or if an atom jumps over 2.2 Å between images. In a larger cell BFGS relaxes each form and saddle to 0.01 eV/Å or for 110 steps, with a saddle kept from moving along its band. Any band still running 120 minutes into the search is stopped, and so is any relaxation at 180 minutes.", "Fixed settings of DFT's correction of a hop: it takes up to 10 quasi-Newton steps, which start from the potential's force constants and move no atom over 0.2 Å. They end once the next is predicted to change the energy by under 0.02 eV, or 0.06 after the last that is allowed, and that change is added. A saddle whose first forces reach 0.15 eV/Å (rms) is also tested by a step off it, if any step is left.", "The remaining notes are on the crystal's structure and ground state.", "r²SCAN puts Cu's and Ag's filled d levels too high, so such a compound's gap is typically 0.6 to 1.1 eV too narrow, and can close."], "caution": "Some of these results are doubtful; see the notes after them.", "structure": {"cell": {"a": 7.634, "b": 6.267, "c": 6.176}, "sites": [["Ag", "2a", 0, 0.1481, 0], ["Cu", "4b", 0.2486, 0.3189, 0.501], ["P", "2a", 0, 0.813, 0.5087], ["S", "2a", 0, 0.1344, 0.5936], ["S", "2a", 0, 0.7789, 0.1741], ["S", "4b", 0.2204, 0.6624, 0.6334]], "relaxed_in": "r²SCAN", "starting_structure": "a calculated one from the Materials Project"}, "values": {"barrier_by_its_own_sites_alone_eV": 1.04, "path_crosses_the_crystal": "in the ac plane", "hops_calculated_in_DFT": [{"between": "two Ag sites", "length_Å": 5.25, "saddle_above_the_lowest_form_eV": 1.04}], "neighbours_of_the_moving_ion": {"at_the_limiting_saddle": "4 S at 2.46 to 2.81 Å and 2 Cu at 2.70 to 2.84 Å", "nearest_other_atom_there": "P at 2.75 Å", "nearest_S_there_had_they_not_moved": "2.15 to 2.85 Å", "nearest_S_when_it_is_on_its_lattice_site": "4 at 2.51 to 2.58 Å"}, "size_correction_in_the_barrier_eV": -0.05, "by_the_learned_potential_alone": {"barrier_by_its_own_sites_alone_eV": 0.99, "energies_along_the_limiting_hop_without_size_correction_eV": [0.0, 0.17, 0.49, 0.74, 0.93, 1.05, 0.99, 0.82, 0.56, 0.18, 0.0], "limiting_hop_bows_by_Å": 0.5}}, "ground_state": {"method": "r²SCAN", "program": "dft", "energy_above_hull_meV_per_atom": 0, "magnetic_order": "none"}, "notes_on_the_results": {"notes": ["Only hops between Ag's own sites were tried, and the limiting one is 5.25 Å long, while Cu has like sites 3.50 Å from them. A path by way of those is probably lower, so this needn't be Ag's real barrier. In three zinc-blende alloys, an ion's barrier by such long hops was 1.7 to 2.3 times that by short ones, at a composition where it had most of the sites.", "The supercell has 64 atoms and repeats every 11.6 Å, with the crystal's lattice held. The vacancy is made by removing Ag⁺, against a uniform background charge, so no polaron goes with it. PET-MAD was tried first, but didn't reach the saddle of a hop that might decide the barrier.", "For the vacancy, DFT's energy is that of a structure which the potential relaxed and DFT didn't, since DFT's forces on it were already small.", "On the potential's vacancy and saddle, r²SCAN found forces of 0.06 eV/Å (rms). Relaxing the saddle in r²SCAN moved atoms by up to 0.17 Å. That took 1 step for the saddle.", "Joining hops into one network in all three directions takes 1.45 eV, by a calculation that rests partly on structures which only the potential PET-MAD relaxed. The 1.45 eV is by Ag's own sites alone, and a path by way of Cu's is probably lower."]}, "run_times": {"this_property": ["The learned potential PET-MAD, relaxations and nudged elastic bands for a vacancy's hops (63 atoms, at least 5 paths, minima and saddles relaxed again with 255 atoms): 14 min on 16 vCPUs (Intel Xeon).", "The learned potential PET-OMat, relaxations and nudged elastic bands for a vacancy's hops (63 atoms, at least 6 paths, minima and saddles relaxed again with 255 atoms): 12 min on 16 vCPUs (Intel Xeon).", "The learned potential PET-OMat, finite-difference Hessian to precondition DFT's steps, 2 runs (63 atoms): 34 s each on 4 vCPUs (AMD EPYC).", "r²SCAN single point, 3 runs (63 atoms, 1 k-point, charged cell): 16 to 20 s each on 4 vCPUs (AMD EPYC), summing to 56 s.", "Together these used 7.0 vCPU-hours."]}}